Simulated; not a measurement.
{"formula": "HfIrPdZn", "space_group": "F-43m", "property": "plasma frequency and Fermi velocity", "method": {"name": "r²SCAN", "program": "The DFT code and BoltzTraP2 26.3.1", "known_error": "In our tests on 28 metals, its plasma frequencies missed the measured ones by 13% in the median and were mostly too high, most of all in the magnets Fe and FeSn, at 1.7 and 2.6 times the measured."}, "notes": ["BoltzTraP2 interpolated the bands from 120 irreducible k-points. The sums over the Fermi surface are at 300 K, without spin–orbit coupling. The plasma frequency is Drude's, unscreened. All electrons are taken to have one mean free path λ, which isn't calculated. Correlations that make electrons heavier are left out."], "structure": {"cell": {"a": 6.316}, "sites": [["Hf", "4a", 0, 0, 0], ["Ir", "4c", 0.25, 0.25, 0.25], ["Pd", "4d", 0.75, 0.75, 0.75], ["Zn", "4b", 0.5, 0.5, 0.5]], "relaxed_in": "r²SCAN", "starting_structure": "a calculated one from the Alexandria database"}, "values": {"plasma_frequency_eV": 5.69, "rms_fermi_velocity_1e5_m_per_s": 6.62, "resistivity_times_mean_free_path_1e-16_ohm_m2": 10.2}, "ground_state": {"method": "r²SCAN", "program": "dft", "energy_above_hull_meV_per_atom": 80, "magnetic_order": "none"}, "notes_on_the_results": {"notes": ["On their own k-mesh, these sums have 0.44 states per eV and atom at the Fermi level."]}, "run_times": {"this_property": ["r²SCAN single point with band energies, 3 runs (4 atoms, 9×9×9 k-mesh): from 13 s (bands at 56 k-points) to 32 s (bands at 320 k-points) on 4 vCPUs (Intel Xeon), summing to 62 s.", "BoltzTraP2, band interpolation and Boltzmann transport, 2 runs (4 atoms, 3 bands): 12 s (56 irreducible k-points) and 12 s (120 irreducible k-points) on 4 vCPUs (AMD EPYC).", "Together these used 5.7 vCPU-minutes."]}}